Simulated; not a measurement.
{"property": "hyperfine couplings of a paramagnetic defect, as ESR and ENDOR would see them", "host": "4H-SiC", "formula": "SiC", "defect": "Mg on a site of Si next to vanadium (V, which isn't a vacancy) on a site of Si", "symbol": "Mg_Si–V_Si", "charge": 0, "spin_S": "1/2", "lies_on": "the hexagonal site of Si and the quasi-cubic site of Si", "method": "Every coupling is calculated by DFT, and not measured, in the plane-wave PAW program VASP 6.6.1 (a patched build), with the tensors as in Szász, Hornos, Marsman and Gali (Phys. Rev. B 88, 075202). Each is under its method's name: the screened hybrid HSE06; DD-PBE0, an unscreened hybrid with a share of 1/ε∞ = 0.151 of exact exchange (with ε∞ from r²SCAN in our DFT code); the meta-GGA r²SCAN; or the GGA PBEsol. With less exact exchange a trapped carrier tends to spread further. The cell has 160 sites, on r²SCAN's lattice from our DFT code, with the Γ point alone, a cutoff of 405 eV and the PAW files C, Mg_pv, Si_GW and V_pv. The starting structure and the spin came from an earlier search over sites, shapes and spins, in r²SCAN and HSE06 in our DFT code. HSE06 relaxed it at that spin, aiming at forces under 0.05 eV/Å. Each method was then made self-consistent at that one structure and spin, from HSE06's orbitals. To show the one k-point's error, which is probably smaller in the hybrids, PBEsol was also run on a 2×2×2 Monkhorst–Pack mesh. The contact term includes VASP's perturbative term for the core's polarisation at C and V, which VASP finds with a GGA's potential in every method. It leaves out the frozen core's polarisation at Mg and Si. The calculation is scalar-relativistic, with no spin–orbit coupling, and so has no g shift and no orbital term. It has no vibrations either. Nuclear spins, moments and abundances are from EasySpin's table, after Stone (IAEA INDC(NDS)-0658 and 0650). For V the quadrupole moment is from Stone's later table (INDC(NDS)-0833).", "lab_check": "For nuclei other than transition-metal guests' own, the method passed its check against 73 measured couplings of 45 centres: HSE06's median error in a coupling's size was 7%, with 65 within 30%. DD-PBE0's was 7%, r²SCAN's 10% and PBEsol's 19%. HSE06's median error in 16 measured quadrupole couplings' sizes was 8%, and 58 of 71 centres had the point group of their source's model. Signs weren't checked, and many of the measured values were read from abstracts or from others' tables. Another 8 measured centres have no finished calculation.", "known_error": "In tests in HSE06 on a few centres, the largest coupling of the atom with the most spin changed by up to 7% in a cell twice as large (5 centres, in SiC, AlN, Si₃N₄ and HfO₂), by up to 3% with a higher cutoff and finer grids (9 centres), and by under 1% when relaxed further (10). In the first two of those tests, weaker couplings changed by up to 11% and 6%. All of those were at the Γ point. For five more centres in smaller cells of InGaZnO₄, In₂O₃ and ZnO, three of them at a mean-value point, the higher cutoff and finer grids changed none by over 4%. In narrower gaps the spin reaches further, and the errors are larger: for Se⁺ in Si, in PBEsol, 512 sites on a mesh changed the nearest Si's coupling by about 20%, and a weaker one by over a factor of two. Each PAW file was tested on a few small radicals or free ions, against all-electron X2C in PySCF in the same functional, with the coupling's operator by our own code. Each isotope below has VASP's error in a for the worst test with s-like spin, and for the worst with pure p or d spin, whose a comes from polarisation alone, where there was such a test. Those errors are percentages of the all-electron HSE06 value, and a positive one lies on the side away from zero. With p or d spin, much of r²SCAN's and PBEsol's difference from HSE06 in a is this error in the core's treatment, so b and the atoms' spins compare the functionals more fairly. The field gradients weren't tested in that way. Quadrupole couplings of B, Zn, Ga, Ge and In may be somewhat off. Searching 61 defects again, with three times the random moves, found a lower state at 7 of their 183 stable charges (4%).", "definitions": "Couplings are for H = S·A·I, with the state's whole spin S, and include the sign of the isotope's magnetic moment. The isotropic part a is the contact term. The axial part b is half of the dipolar principal value of largest size, so an axial tensor has a + 2b along its axis and a − b across it. At g = 2, 28.0 MHz splits a line by 1 mT. Vzz is the electric field gradient's principal value of largest size, and η is |Vxx − Vyy|/|Vzz|. In the methods other than HSE06, b and Vzz are from the principal values whose axes lie nearest to HSE06's. An atom's spin is the net spin, in electrons, of all the space that is nearer to it than to any other atom, so a vacancy's is shared among its neighbours. The parts by angular momentum are those within its PAW sphere, which misses much of a diffuse orbital and can take in some of a neighbour's. Places are in Å from the defect's middle. They and the axes are in the Cartesian frame of the primitive cell below. A small v is a vacancy.", "notes": ["In HSE06, DD-PBE0, r²SCAN and PBEsol the spin has clearly less symmetry than the point group given, so the values there are means over unlike nuclei or directions."], "structure_in_HSE06": {"in_words": "One V lies on a 4-fold site of Si, with 4 C at 1.82 to 1.94 Å. One Mg lies on a 4-fold site of Si, with 4 C at 2.06 to 2.16 Å. Those two atoms are 3.08 Å apart.", "atoms_as_element_x_y_z_spin": ["V 0.01 -0.87 1.27 0.00", "Mg -0.01 0.87 -1.27 0.05", "C 0.00 0.91 0.87 0.00", "C 1.59 -1.77 0.62 0.00", "C -1.58 -1.77 0.62 0.00", "C 0.01 -0.87 3.20 0.00", "C -1.71 -0.06 -1.95 0.08", "C 1.72 -0.06 -1.96 0.08", "C 0.01 2.92 -1.96 0.47"]}, "spin_on_all_atoms_by_element": {"HSE06": {"C": 0.93, "Mg": 0.05, "Si": 0.02, "V": 0.0}, "DD-PBE0": {"C": 0.92, "Mg": 0.05, "Si": 0.03, "V": 0.0}, "r²SCAN": {"C": 0.93, "Mg": 0.05, "Si": 0.02, "V": 0.0}, "PBEsol": {"C": 0.89, "Mg": 0.05, "Si": 0.06, "V": 0.0}, "PBEsol on the mesh": {"C": 0.88, "Mg": 0.05, "Si": 0.07, "V": 0.01}}, "isotopes": {"²⁵Mg": {"I": "5/2", "γ/2π_MHz/T": -2.608, "Q_barn": 0.199, "natural_abundance_percent": 10.0, "tests_on_radicals": {"with s-like spin": {"all_electron_a_in_HSE06_MHz": -177, "VASP's_error_percent": {"HSE06": 0, "r²SCAN": -6, "PBEsol": 0}}, "VASP's_error_in_b_in_HSE06_percent": 1}}, "⁵¹V": {"I": "7/2", "γ/2π_MHz/T": 11.213, "Q_barn": -0.052, "natural_abundance_percent": 99.75, "tests_on_radicals": {"with pure d spin": {"all_electron_a_in_HSE06_MHz": -278, "VASP's_error_percent": {"HSE06": 1, "PBEsol": 5}}}}, "¹³C": {"I": "1/2", "γ/2π_MHz/T": 10.708, "natural_abundance_percent": 1.07, "tests_on_radicals": {"with s-like spin": {"all_electron_a_in_HSE06_MHz": 288, "VASP's_error_percent": {"HSE06": 1, "r²SCAN": 9, "PBEsol": 5}}, "with pure p spin": {"all_electron_a_in_HSE06_MHz": 83.2, "VASP's_error_percent": {"HSE06": 5, "r²SCAN": 40, "PBEsol": 19}}, "VASP's_error_in_b_in_HSE06_percent": 3}}, "²⁹Si": {"I": "1/2", "γ/2π_MHz/T": -8.465, "natural_abundance_percent": 4.6832, "tests_on_radicals": {"with s-like spin": {"all_electron_a_in_HSE06_MHz": -416, "VASP's_error_percent": {"HSE06": 1, "r²SCAN": -5, "PBEsol": 2}}, "with pure p spin": {"all_electron_a_in_HSE06_MHz": -145, "VASP's_error_percent": {"HSE06": 3, "r²SCAN": -15, "PBEsol": 8}}, "VASP's_error_in_b_in_HSE06_percent": -1}}}, "about_the_shells": "No symmetry was imposed on the runs. The approximate point group has those of the crystal's operations that keep the nearby atoms within 0.07 Å (0.2 Å in a flexible network, if its bonds match), and the main spins and their couplings within 15%, in HSE06 or on a mesh if one was run. Spins and tensors are averaged over it, since the supercell and its k-point often have less symmetry than the defect. Where they split like nuclei by more than that, the group found is too low. A shell is the nuclei of one element that lie about as far from the defect's middle and whose principal values match within about 5% of the largest, by symmetry or by chance. Its values are their mean, and its place, neighbours and axis are those of one of them. Only the defect's own atoms, those with the most spin and the most strongly coupled are given, and none that lies nearly as close to the defect's image in the next cell. The values are for one frozen structure, whose spin can be gathered on fewer atoms than ESR finds. A real centre that hops or tunnels between like distortions shows their average, and one on another of the host's sites may differ. This centre's point group is instead that of a tighter relaxation in our DFT code. Its atoms' places here fit that group too, but its main spins or their tensors depart from it by over 15%, so their means are rougher than usual.", "approximate_point_group": "Cs", "shells": [{"nucleus": "²⁵Mg", "count": 1, "role": "the defect's own", "place_Å": "-0.01 0.87 -1.27", "from_the_nearest_atom_with_the_most_spin_Å": 2.16, "neighbours": "4 C at 2.06 to 2.16 Å", "spin_on_each_atom": {"HSE06": 0.049, "DD-PBE0": 0.048, "r²SCAN": 0.048, "PBEsol": 0.046, "PBEsol on the mesh": 0.05}, "spin_in_its_sphere_in_HSE06": {"s": -0.003, "p": 0.017, "d": 0.007}, "isotropic_a_MHz": {"HSE06": 8.9, "DD-PBE0": 7.58, "r²SCAN": 5.41, "PBEsol": 3.31, "PBEsol on the mesh": 2.54}, "axial_b_MHz": {"HSE06": -3.09, "DD-PBE0": -2.88, "r²SCAN": -2.85, "PBEsol": -2.4, "PBEsol on the mesh": -2.19}, "principal_values_in_HSE06_MHz": [12.1, 11.8, 2.72], "axis_of_b_in_HSE06": "0.00 1.00 -0.07", "quadrupole_coupling_eQVzz/h_MHz": {"HSE06": -11.9, "DD-PBE0": -11.2, "r²SCAN": -11.0, "PBEsol": -9.8, "PBEsol on the mesh": -9.06}, "η_in_HSE06": 0.73}, {"nucleus": "⁵¹V", "count": 1, "role": "the defect's own", "place_Å": "0.01 -0.87 1.27", "from_the_nearest_atom_with_the_most_spin_Å": 4.98, "neighbours": "4 C at 1.82 to 1.94 Å", "spin_on_each_atom": {"HSE06": 0.001, "DD-PBE0": 0.002, "r²SCAN": 0.001, "PBEsol": 0.003, "PBEsol on the mesh": 0.005}, "spin_in_its_sphere_in_HSE06": {"d": 0.001}, "isotropic_a_MHz": {"HSE06": 1.99, "DD-PBE0": 2.12, "r²SCAN": 2.16, "PBEsol": 1.65, "PBEsol on the mesh": 2.81}, "core's_part_of_a_in_HSE06_MHz": -0.31, "axial_b_MHz": {"HSE06": -0.66, "DD-PBE0": -0.67, "r²SCAN": -0.66, "PBEsol": -0.71, "PBEsol on the mesh": -0.69}, "principal_values_in_HSE06_MHz": [3.16, 2.13, 0.66], "axis_of_b_in_HSE06": "0.00 0.12 0.99", "quadrupole_coupling_eQVzz/h_MHz": {"HSE06": 4.01, "DD-PBE0": 4.07, "r²SCAN": 3.98, "PBEsol": 4.08, "PBEsol on the mesh": 4.12}, "η_in_HSE06": 0.26}, {"nucleus": "¹³C", "count": 1, "role": "the one with the most spin in HSE06", "place_Å": "0.01 2.92 -1.96", "neighbours": "3 Si at 1.85 to 1.86 Å and 1 Mg at 2.16 Å", "spin_on_each_atom": {"HSE06": 0.471, "DD-PBE0": 0.425, "r²SCAN": 0.422, "PBEsol": 0.33, "PBEsol on the mesh": 0.318}, "spin_in_its_sphere_in_HSE06": {"s": 0.014, "p": 0.253}, "isotropic_a_MHz": {"HSE06": 41.5, "DD-PBE0": 33.0, "r²SCAN": 62.6, "PBEsol": 22.8, "PBEsol on the mesh": 21.5}, "core's_part_of_a_in_HSE06_MHz": -51.9, "axial_b_MHz": {"HSE06": 44.5, "DD-PBE0": 40.4, "r²SCAN": 41.1, "PBEsol": 30.7, "PBEsol on the mesh": 29.6}, "principal_values_in_HSE06_MHz": [130, -3.36, -2.53], "axis_of_b_in_HSE06": "0.00 0.97 -0.25"}, {"nucleus": "²⁹Si", "count": 2, "place_Å": "-1.57 3.57 -1.25", "from_the_nearest_atom_with_the_most_spin_Å": 1.85, "neighbours": "4 C at 1.85 to 1.89 Å", "spin_on_each_atom": {"HSE06": 0.003, "DD-PBE0": 0.005, "r²SCAN": 0.002, "PBEsol": 0.008, "PBEsol on the mesh": 0.008}, "spin_in_its_sphere_in_HSE06": {"s": -0.003, "p": -0.004, "d": 0.009}, "isotropic_a_MHz": {"HSE06": 27.1, "DD-PBE0": 22.9, "r²SCAN": 23.9, "PBEsol": 15.3, "PBEsol on the mesh": 13.5}, "axial_b_MHz": {"HSE06": -0.94, "DD-PBE0": -0.97, "r²SCAN": -0.98, "PBEsol": -0.96, "PBEsol on the mesh": -0.71}, "principal_values_in_HSE06_MHz": [28.7, 27.4, 25.2], "axis_of_b_in_HSE06": "-0.67 0.69 0.27"}, {"nucleus": "¹³C", "count": 2, "place_Å": "1.72 -0.06 -1.96", "from_the_nearest_atom_with_the_most_spin_Å": 3.43, "neighbours": "3 Si at 1.82 to 1.83 Å and 1 Mg at 2.08 Å", "spin_on_each_atom": {"HSE06": 0.085, "DD-PBE0": 0.09, "r²SCAN": 0.09, "PBEsol": 0.093, "PBEsol on the mesh": 0.098}, "spin_in_its_sphere_in_HSE06": {"s": 0.003, "p": 0.049}, "isotropic_a_MHz": {"HSE06": 8.87, "DD-PBE0": 7.62, "r²SCAN": 12.8, "PBEsol": 6.09, "PBEsol on the mesh": 7.19}, "core's_part_of_a_in_HSE06_MHz": -9.95, "axial_b_MHz": {"HSE06": 8.73, "DD-PBE0": 9.16, "r²SCAN": 9.24, "PBEsol": 9.01, "PBEsol on the mesh": 9.11}, "principal_values_in_HSE06_MHz": [26.3, 0.25, 0.02], "axis_of_b_in_HSE06": "-0.65 0.72 0.23"}, {"nucleus": "²⁹Si", "count": 1, "place_Å": "0.01 2.71 -3.81", "from_the_nearest_atom_with_the_most_spin_Å": 1.86, "neighbours": "4 C at 1.86 to 1.89 Å", "spin_on_each_atom": {"HSE06": 0.002, "DD-PBE0": 0.004, "r²SCAN": 0.001, "PBEsol": 0.007, "PBEsol on the mesh": 0.007}, "spin_in_its_sphere_in_HSE06": {"s": -0.003, "p": -0.007, "d": 0.009}, "isotropic_a_MHz": {"HSE06": 25.3, "DD-PBE0": 21.7, "r²SCAN": 23.2, "PBEsol": 14.9, "PBEsol on the mesh": 14.5}, "axial_b_MHz": {"HSE06": 0.27, "DD-PBE0": 0.17, "r²SCAN": 0.15, "PBEsol": -0.15, "PBEsol on the mesh": -0.12}, "principal_values_in_HSE06_MHz": [25.9, 25.2, 24.9], "axis_of_b_in_HSE06": "0.00 0.89 -0.46"}, {"nucleus": "¹³C", "count": 2, "place_Å": "1.56 5.37 -1.88", "from_the_nearest_atom_with_the_most_spin_Å": 2.9, "neighbours": "4 Si at 1.87 to 1.90 Å", "spin_on_each_atom": {"HSE06": 0.062, "DD-PBE0": 0.062, "r²SCAN": 0.063, "PBEsol": 0.06, "PBEsol on the mesh": 0.053}, "spin_in_its_sphere_in_HSE06": {"s": 0.003, "p": 0.038}, "isotropic_a_MHz": {"HSE06": 11.3, "DD-PBE0": 9.56, "r²SCAN": 14.8, "PBEsol": 7.45, "PBEsol on the mesh": 8.45}, "core's_part_of_a_in_HSE06_MHz": -7.86, "axial_b_MHz": {"HSE06": 7.09, "DD-PBE0": 7.03, "r²SCAN": 7.23, "PBEsol": 6.56, "PBEsol on the mesh": 5.68}, "principal_values_in_HSE06_MHz": [25.4, 4.26, 4.06], "axis_of_b_in_HSE06": "0.33 0.94 -0.06"}, {"nucleus": "¹³C", "count": 2, "place_Å": "-3.09 -2.67 -1.88", "from_the_nearest_atom_with_the_most_spin_Å": 6.4, "neighbours": "4 Si at 1.86 to 1.89 Å", "spin_on_each_atom": {"HSE06": 0.026, "DD-PBE0": 0.028, "r²SCAN": 0.029, "PBEsol": 0.031, "PBEsol on the mesh": 0.026}, "spin_in_its_sphere_in_HSE06": {"s": 0.001, "p": 0.017}, "isotropic_a_MHz": {"HSE06": 2.34, "DD-PBE0": 2.12, "r²SCAN": 4.95, "PBEsol": 2.02, "PBEsol on the mesh": 3.12}, "core's_part_of_a_in_HSE06_MHz": -3.52, "axial_b_MHz": {"HSE06": 3.11, "DD-PBE0": 3.33, "r²SCAN": 3.43, "PBEsol": 3.5, "PBEsol on the mesh": 2.84}, "principal_values_in_HSE06_MHz": [8.56, -0.79, -0.76], "axis_of_b_in_HSE06": "0.54 0.84 0.05"}], "agreement_between_methods": {"about": "Each is against HSE06. The overlap is 1 − Σ|s − s′|/Σ(|s| + |s′|) over all atoms, and is 1 where their spins are the same. The counts and the mean are over the shells above that have a principal value of 5 MHz or more in HSE06, and the mean is of the changes' sizes, in the principal value whose axis lies nearest to that of HSE06's largest.", "DD-PBE0": {"overlap_of_the_atoms'_spins": 0.95, "shells_with_the_same_sign_of_a": "7 of 7", "same_strongest_shell": true, "mean_change_in_the_largest_principal_value_percent": 9}, "r²SCAN": {"overlap_of_the_atoms'_spins": 0.95, "shells_with_the_same_sign_of_a": "7 of 7", "same_strongest_shell": true, "mean_change_in_the_largest_principal_value_percent": 19}, "PBEsol": {"overlap_of_the_atoms'_spins": 0.85, "shells_with_the_same_sign_of_a": "7 of 7", "same_strongest_shell": true, "mean_change_in_the_largest_principal_value_percent": 29}}, "host_crystal": {"space_group": "P6_3mc", "primitive_cell_Å": ["3.0779 0.0000 0.0000", "-1.5390 2.6655 0.0000", "0.0000 0.0000 10.0772"], "supercell_matrix": [[0, 4, 0], [2, -1, -1], [-5, -2, 0]], "nearest_image_Å": 12.3}, "run_times": ["a rough start in PBEsol or PBEsol+U, an HSE06 relaxation, and the couplings in HSE06 and then in the three other methods, and in PBEsol on a mesh, in VASP (160 atoms): 15,808 s on 16 vCPUs (AMD EPYC)."]}